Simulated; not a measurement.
{"formula": "BaBiO(BO3)", "space_group": "C2/m", "property": "effective masses", "method": {"name": "r²SCAN without spin–orbit coupling or phonons, as the bare bands' conductivity masses, averaged over each edge's carriers at 300 K", "program": "The DFT code and BoltzTraP2 26.3.1", "known_error": "We have no test on bands as narrow as its holes', whose masses depend strongly on the functional, and whose real carriers often hop as small polarons, while in our tests the electrons' masses of 12 semiconductors were 8% off HSE06's."}, "notes": ["A carrier's mass is the harmonic mean over directions.", "The distance to the next band is the least at one k-point, among the states within 0.1 eV of the edge.", "Spin–orbit coupling on its heavy atoms can change the masses markedly.", "Coordinates of k are in the reciprocal axes of the conventional cell.", "The remaining notes are on the crystal's structure and ground state.", "With spin–orbit coupling a gap in r²SCAN is usually too narrow, so it needn't be nearer the real one than the gap without."], "caution": "The crystal's structure or ground state is in some doubt; see the notes after the results.", "structure": {"cell": {"a": 13.175, "b": 5.163, "c": 6.571, "beta": 101.15}, "sites": [["Ba", "4i", 0.1755, 0, 0.2105], ["Bi", "4i", 0.4503, 0, 0.2396], ["B", "4i", 0.11, 0, 0.669], ["O", "4i", 0.0432, 0, 0.8062], ["O", "4i", 0.3431, 0, 0.9738], ["O", "8j", 0.1418, 0.2318, 0.5991]], "relaxed_in": "r²SCAN", "starting_structure": "a calculated one from the Open Quantum Materials Database"}, "values": {"electron_mass_mₑ": 0.82, "electron_masses_by_direction_mₑ": {"at 2° from the normal to the ab plane": 0.47, "along b": 1.1, "at 2° from a": 1.6}, "electron_density_of_states_mass_mₑ": 0.91, "effective_density_of_conduction_states_at_300_K_per_cm3": 2.2e+19, "conduction_bottom_at": "zone-boundary point k = (1, 0, 0)", "distance_to_the_next_conduction_band_eV": 1.17, "hole_mass_mₑ": 4.8, "hole_masses_by_direction_mₑ": {"along b": 2.3, "at 27° from [10−1]": 5.5, "at 10° from [101]": 46}, "hole_density_of_states_mass_mₑ": 9.9, "effective_density_of_valence_states_at_300_K_per_cm3": 7.8e+20, "valence_top_at": "near k = (0, 0.4, 0.5)", "distance_to_the_next_valence_band_eV": 0.1}, "ground_state": {"method": "r²SCAN", "program": "dft", "energy_above_hull_meV_per_atom": 16, "magnetic_order": "none"}, "notes_on_the_results": {"notes": ["The remaining notes are on the crystal's structure and ground state.", "The crystal lies 16 meV per atom above another structure of this formula, one from the Materials Project in space group Pnma.", "Without spin–orbit coupling, a wide gap in r²SCAN of an oxide of Bi is typically within about 10% of the measured edge of absorption."]}, "run_times": {"this_property": ["r²SCAN single point with band energies, 5 runs (14 atoms, 48 k-points): from 8 s (bands at 69 k-points) to 14 s (bands at 320 k-points) on 16 vCPUs (AMD EPYC), summing to 60 s.", "r²SCAN single point with band energies (14 atoms, 48 k-points, bands at 1 k-point): 10 s on 4 vCPUs (AMD EPYC).", "BoltzTraP2, band interpolation and Boltzmann transport (14 atoms, 4 bands, 580 irreducible k-points): 6 s on 4 vCPUs (Intel Xeon).", "Together these used 17 vCPU-minutes."]}}